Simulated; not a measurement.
{"formula": "Li16Nb2ON8", "space_group": "R-3", "property": "relaxed structure and formation energy", "method": {"name": "r²SCAN", "program": "dft", "known_error": "On compounds other than oxides and halides in our tests, it missed measured formation enthalpies by 0.06 eV per atom and volumes by 1.6% on average. Its competing phases and elements may have used any of our builds. Put on one zero, their energies agreed within 0.13 meV per atom in nine of ten, but about one magnetic run in fifty ended in another state."}, "notes": ["A learned potential took the relaxation's first steps, and DFT finished it. No distortion of lower symmetry was looked for, except any that an order of spins or orbitals brings, so the crystal may be unstable against one.", "The hull is built from a list of measured and predicted phases of these elements, in the same method. Most of those were relaxed by a learned potential and then loosely by DFT, which in a few left the potential's cell as it was.", "In our tests the cohesive energies of 22 transition metals missed by 0.4 eV per atom on average, and a compound carries its elements' errors in proportion.", "A label such as Li1 counts that element's sites, in the structure's order.", "The formation energy is relative to bcc Li, bcc Nb, O₂ molecules and N₂ molecules.", "Our list of phases has no other structure of this formula, so none was compared.", "The gap in r²SCAN is typically 20 to 30% too narrow, by our tests."], "values": {"formation_energy_eV_per_atom": -1.023, "energy_above_hull_meV_per_atom": 0, "cohesive_energy_eV_per_atom": 3.96, "band_gap_eV": 3.96, "gap_is_direct": false, "least_direct_gap_eV": 4.04, "density_g_per_cm3": 2.74, "volume_Å3_per_atom": 9.54, "magnetic_order": "none", "dimensions_of_bonding": 3, "is_polar": false, "nearest_neighbours_Å": {"Nb–N": 1.95, "Li–O": 1.96, "Li–N": 2.02}, "neighbours": {"Li1": "1 O at 1.96 Å and 3 N at 2.20 Å [LiON₃ tetrahedron]", "Li2 and Li4": "4 N at 2.04 to 2.31 Å [LiN₄ tetrahedron, uneven bonds, angles 92 to 119°]", "Li3": "3 N (1 at 2.02, 1 at 2.17 and 1 at 2.20 Å) and 1 O at 2.02 Å [LiN₃O tetrahedron, angles 93 to 116°]", "Nb": "4 N (1 at 1.95 and 3 at 1.96 Å) [NbN₄ tetrahedron]", "O": "8 Li (2 at 1.96 and 6 at 2.02 Å) [OLi₈ cube]", "N1 and N2": "1 Nb at 1.95 to 1.96 Å and 7 Li at 2.02 to 2.31 Å [distorted NNbLi₇ cube]"}, "shortest_distances_of_other_pairs_Å": {"Li–Li": 2.27, "Li–Nb": 2.64}, "lowest_mixture_of_other_formulas": [{"formula": "Li7NbN4", "space_group": "Pa-3", "share_of_atoms": 0.889, "formation_energy_eV_per_atom": -0.898}, {"formula": "Li2O", "space_group": "Fm-3m", "share_of_atoms": 0.111, "formation_energy_eV_per_atom": -1.982, "structure_is_from": "the Materials Project"}], "energy_above_that_mixture_meV_per_atom": -5}, "structure": {"cell": {"a": 5.941, "c": 25.288}, "sites": [["Li", "6c", 0, 0, 0.0776], ["Li", "6c", 0, 0, 0.4173], ["Li", "18f", 0.0071, 0.3665, 0.3096], ["Li", "18f", 0.0231, 0.3879, 0.8084], ["Nb", "6c", 0, 0, 0.2495], ["O", "3a", 0, 0, 0], ["N", "6c", 0, 0, 0.3267], ["N", "18f", 0.001, 0.3123, 0.2246]], "relaxed_in": "r²SCAN", "before_relaxation": {"source": "a calculated one from the Materials Project", "space_group": "R-3", "cell": {"a": 6.007, "c": 25.559}, "sites": [["Li", "6c", 0, 0, 0.0777], ["Li", "6c", 0, 0, 0.4172], ["Li", "18f", 0.0071, 0.3652, 0.3096], ["Li", "18f", 0.0232, 0.3875, 0.8084], ["Nb", "6c", 0, 0, 0.2494], ["O", "3a", 0, 0, 0], ["N", "6c", 0, 0, 0.3267], ["N", "18f", 0.0013, 0.3128, 0.2245]]}}, "notes_on_the_results": {"notes": ["Through its 0 to 1 O and 3 to 4 N, each Li shares edges with 5 to 6 Li and 0 to 1 Nb, and corners with 12 to 15 Li (Li–O/N–Li 93 to 180°) and 1 to 4 Nb. Through its 4 N, Nb shares edges with 6 Li, and corners with 16 Li.", "The relaxed crystal is itself among the listed phases, one from the Materials Project, and the Materials Project or the COD lists a sample in its space group.", "No moments survive from a start with parallel spins.", "The band gap is indirect, from a point near k = (0.45, −0.21, 1.32) to the zone-boundary point k = (0, 0.5, 1). The least direct gap lies at a point near k = (0.03, 0.46, 1.24). Here k is in the reciprocal axes of the conventional cell."]}, "run_times": {"relaxation_and_ground_state": ["r²SCAN single point (27 atoms, 49 k-points, spin-polarised): 11 s on 4 vCPUs (AMD EPYC).", "r²SCAN single point (27 atoms, 196 k-points): 7 s on 16 vCPUs (AMD EPYC).", "r²SCAN relaxation (27 atoms, 49 k-points, 6 steps): 5 s on 16 vCPUs (AMD EPYC).", "r²SCAN single point with band energies, 3 runs (27 atoms, 49 k-points): from 7 s (bands at 52 k-points) to 10 s (bands at 45 k-points) on 16 vCPUs (AMD EPYC), summing to 27 s.", "Together these used 11 vCPU-minutes."]}}